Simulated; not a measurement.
{"formula": "PtS2", "space_group": "P-3m1", "property": "the optical frequencies, with the atoms that move in each", "method": {"name": "lattice dynamics at Γ, starting from the crystal as relaxed in LAK", "program": "VASP 6.6.1", "run_in": "LAK", "as_run": ["VASP calculated the vibrations at Γ from displacements in LAK, for the relaxed crystal."], "in_general": "The harmonic frequencies at the zone centre of the primitive cell are calculated in the ground state's own method and magnetic order, for a metal or an insulator. They leave out the longitudinal shift, anharmonicity and the rest of the zone, so they can't show that a crystal is stable. Against 15 or more crystals' measurements, r²SCAN's and HSE06's highest frequency was typically 2 or 3% off, more if soft. Our DFT code gives the force constants, or VASP the forces on displaced atoms, from which our own scripts take them. The scripts impose the crystal's symmetry and the acoustic sum rule, and find the modes."}, "notes": ["VASP calculated the vibrations at Γ from displacements in LAK, for the relaxed crystal."], "values": {"lowest_optical_vibration_at_Γ_in_cm⁻¹": 287, "highest_vibration_at_Γ_without_the_longitudinal_shift_in_cm⁻¹": 330}, "structure": {"cell": {"a": 3.581, "c": 5.613}, "sites": [["Pt", "1a", 0, 0, 0], ["S", "2d", "1/3", "2/3", 0.221]], "relaxed_in": "LAK", "starting_structure": "a measured one from the Crystallography Open Database"}, "notes_on_the_results": {"notes": ["Optical vibrations at Γ in cm⁻¹, each with the element that has the largest share of its kinetic energy: 287 (×2, 75% S), 292 (×2, 100% S), 315 (75% S), 330 (100% S). In a polar crystal these are the transverse frequencies.", "Each element's frequency in cm⁻¹, if one of its atoms moved in every primitive cell, all in step, with the other atoms held, as a root mean square over sites and directions: Pt 148 and S 282. That leaves out the forces between an atom and its own copies, the nearest 3.6 Å away, so an atom that moved alone could be far faster. The root mean square of all the frequencies at Γ, with the three acoustic ones as zero, is 246 cm⁻¹."]}, "run_times": {"this_calculation": ["VASP, LAK forces in one displaced cell for Γ phonons, 4 runs (3 atoms, 450 k-points): 23 to 39 s each on 16 vCPUs (AMD EPYC), summing to 2.2 min."]}}